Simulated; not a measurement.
{"formula": "Rb2CaPaTe4", "space_group": "P2/m", "property": "altermagnetism and spin splitting", "method": {"name": "r²SCAN+rVV10", "program": "dft", "known_error": "Its classing of a given order agreed with a second analysis for all 137 antiferromagnets in our tests, so it is as sure as the calculated order and structure."}, "notes": ["These values belong to the calculated collinear order, which may well not be the real one, and another order would have others.", "In the calculated order, spins are opposed in half of the Pa–Pa pairs at 4.61 Å. The real crystal's pattern can be another.", "The values leave out spin–orbit coupling.", "The remaining notes are on the crystal's structure and ground state.", "Few compounds of Pa have been made, so a missing competing phase is likelier than usual.", "A partly filled 5f shell has several states in r²SCAN, and a calculation can end in one that is up to 0.1 eV per atom above the lowest, with another gap and another ranking of the magnetic orders.", "The moments on protactinium are the spins alone, without the orbital moment, which opposes the spin and is usually as large or larger. The real moments on protactinium, and their order, may be quite different, or they may vanish.", "With moments on an open 5f shell, the gap in r²SCAN+rVV10 was typically one to two thirds of HSE06's in our tests, both without spin–orbit coupling, which may narrow them.", "With spin–orbit coupling a gap in r²SCAN+rVV10 is usually too narrow, so it needn't be nearer the real one than the gap without.", "r²SCAN+rVV10 can choose the wrong magnetic order, or give one to a crystal that really has none."], "caution": "The crystal's structure or ground state is in some doubt; see the notes after the results.", "values": {"is_altermagnet": false, "largest_spin_moment_within_a_sphere_μB": 1.06}, "structure": {"cell": {"a": 7.907, "b": 4.609, "c": 8.806, "beta": 107.46}, "sites": [["Rb", "1a", 0, 0, 0], ["Rb", "1e", 0.5, 0.5, 0], ["Ca", "1f", 0, 0.5, 0.5], ["Pa", "1g", 0.5, 0, 0.5], ["Te", "2m", 0.2451, 0, 0.7033], ["Te", "2n", 0.2728, 0.5, 0.2959]], "relaxed_in": "r²SCAN+rVV10", "starting_structure": "a calculated one from the Alexandria database"}, "ground_state": {"method": "r²SCAN+rVV10", "program": "dft", "energy_above_hull_meV_per_atom": 0, "magnetic_order": "antiferromagnetic"}, "notes_on_the_results": {"notes": ["It isn't an altermagnet, since a translation takes one spin's atoms to the other's, which makes the two spins' bands the same at every k-point. None of the orders that were searched is one.", "The remaining notes are on the crystal's structure and ground state.", "The ground state's band edges weren't searched for again with spin–orbit coupling, so its gap with that may be too wide."]}}